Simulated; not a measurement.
{"material": "amorphous SiO₂/largely crystalline HfO₂ with an oxide layer of 75% Ti and 25% Eu", "family": "dipole layers between amorphous silica and largely crystalline hafnia", "design": {"dopant": "Eu", "codopant": "Ti", "share": 75}, "added_cations_1e14_per_cm2": {"Eu": 1.81, "Ti": 5.44}, "method": "Learned potentials made this structure. NEP89 quenched the two films, and PET-MAD relaxed them, and then, with every mass set to 25 u, melted the middle of the stack at 5000 K, held it at 3200 K for 4.5 ps, cooled it to 1400 K in 9 ps and then to 100 K, and relaxed it. r²SCAN in VASP at 420 eV (PAW, Γ point, dipole correction) then relaxed it for up to 12 steps, towards 0.12 eV/Å. Atoms tagged 0 stayed where the potentials put them, and those tagged 2 moved as one body. A threshold shift is the vacuum step of a blank, which is the same stack with a layer of HfO₂, less this stack's. The learned potential is poor for open 4f shells, so it melted Y in place of Eu, and only the DFT relaxation tells the two apart. There Eu is trivalent, with its 4f electrons held in the core, so their levels are left out of the gap. Our DFT code has no PAW file of Eu, Gd or Yb with 4f in the core, so VASP calculated these cells. The undoped ones are our DFT code's.", "check_against_measurements": "This method missed its check: for six elements, differences between mean shifts were 0.32 V off, where 0.25 was allowed and predicting no change gives 0.44. That supports a large change's direction, and not its size. The other quantities are unchecked. No measured shift was compared for Eu. Measured with Ti alone, in other stacks: about +0.25 V for 1 nm of its oxide (Maeng et al., Applied Physics Letters 96, 082905, 2010).", "limits": "There is no silicon channel, gate metal or fixed charge, and the layer was put at the interface by hand. The potentials have no explicit long-range electrostatics. PET-MAD's energies favour large dipoles more than r²SCAN's do, so it probably exaggerates differences between layers. The slab's free faces can set its gap. The melt's height is fixed by an assumed volume for each oxide, which the added thickness mostly repeats.", "note": "This is one small glass. Its step scatters from glass to glass by 0.6 to 1.2 V, depending on the layer, so only the mean of many is a prediction. A state's shares are of its weight inside VASP's PAW spheres, and another division would give other shares.", "zero_of_the_shifts": "The blank only adds HfO₂ to HfO₂, which should shift nothing, yet its vacuum step lies 0.26 ± 0.05 V from that of the stack with no layer, for an unknown cause. So the zero of these shifts is unsure by about that much, and those from the blank were mostly more negative than the measured ones. This layer's mean shift is negative from the blank and positive from the stack with no layer, so the calculation doesn't show which way it moves a threshold.", "threshold_shift_of_all_cells_V": {"mean": -0.197, "standard_error": 0.057, "cells": 125, "mean_from_the_stack_with_no_layer": 0.061}, "r2SCAN": {"vacuum_step_hafnia_less_silica_eV": -1.068, "slab_gap_eV": 2.948, "highest_filled_state_shares": {"O": 0.87, "Si": 0.0, "Hf": 0.06, "Eu": 0.03, "Ti": 0.04}, "lowest_empty_state_shares": {"O": 0.1, "Si": 0.0, "Hf": 0.04, "Eu": 0.01, "Ti": 0.84}, "threshold_shift_V": -0.828, "largest_force_left_eV_per_angstrom": 0.186, "dopants": {"Eu": {"effective_coordination_number": 4.43, "oxygen_bond_angstrom": 2.256, "share_of_its_oxygens_on_Si": 0.55, "share_of_its_oxygens_on_Hf": 0.45}, "Ti": {"effective_coordination_number": 4.46, "oxygen_bond_angstrom": 1.885, "share_of_its_oxygens_on_Si": 0.37, "share_of_its_oxygens_on_Hf": 0.67}}, "Si_O_Si_bridges": 39, "oxygens_on_one_Si": 18, "O_O_bonds": 0}, "structure_from_the_learned_potentials": {"cell_angstrom": [10.5, 10.5, 29.0], "elements": "O O O O Si Si O Si Si Si Si O O Si O O O O Si O O O Si O O O Si Si O Si Si Si Si O O O O Si O O O Si O Si O O O O Si O O O O O O Si Si O Si O O O O O Si O O O O Si O O Hf O O O O O O O O O O O O O O Hf O Hf O Hf O O Hf O O O O O Hf Hf O Hf O O O O O Hf O Hf Hf Hf O Hf O Hf O Hf O O O O O O Hf Hf Hf O Hf O O O Hf Hf Hf O O O O Hf Hf O O O O O Eu O Ti Ti Ti O Ti O O O O O Ti O Eu O O O Ti", "tags": "11100110101111110100100100100100010101110111101110000011010011101010010111211112112221122211221212112121222222211222121212121112221211212112111211111111111111111111111", "positions_angstrom": [[9.518, 3.684, 14.769], [9.232, 10.407, 13.862], [3.009, 6.222, 15.438], [1.158, 9.436, 7.275], [10.282, 9.322, 8.081], [6.322, 5.566, 12.529], [3.097, 0.285, 13.192], [3.871, 9.848, 6.589], [0.458, 3.032, 15.345], [7.702, 5.45, 6.54], [3.553, 0.348, 9.436], [2.174, 6.402, 12.766], [3.914, 6.793, 10.643], [8.982, 3.972, 13.206], [0.932, 9.232, 14.316], [9.998, 5.03, 12.528], [6.388, 6.367, 6.341], [5.0, 0.592, 15.639], [8.786, 3.986, 8.934], [4.925, 8.612, 6.419], [10.244, 4.533, 9.404], [4.45, 1.598, 8.91], [5.206, 7.167, 7.102], [7.974, 9.797, 16.218], [5.641, 7.363, 8.667], [8.546, 9.056, 5.501], [2.487, 7.116, 11.288], [4.771, 2.083, 7.397], [7.656, 3.997, 5.806], [1.24, 4.896, 9.953], [1.164, 9.407, 5.663], [3.706, 4.853, 7.997], [9.131, 0.048, 5.904], [4.867, 4.902, 9.147], [3.899, 6.18, 7.062], [8.062, 3.334, 10.235], [9.299, 10.493, 7.534], [8.738, 2.058, 10.964], [0.556, 9.102, 16.937], [2.321, 8.71, 11.515], [9.624, 7.906, 7.62], [10.44, 9.576, 13.088], [0.073, 6.665, 14.732], [5.771, 8.322, 13.786], [4.233, 10.26, 10.796], [0.422, 7.996, 5.255], [2.038, 0.793, 9.859], [6.459, 6.058, 10.954], [5.28, 6.3, 9.87], [3.931, 3.467, 7.166], [6.352, 2.299, 7.265], [4.395, 0.877, 6.354], [0.125, 0.099, 5.198], [2.744, 9.601, 5.404], [4.403, 8.531, 12.928], [0.58, 0.376, 10.401], [9.46, 7.758, 5.985], [1.192, 6.498, 10.491], [7.792, 2.586, 6.612], [8.871, 6.288, 5.765], [4.969, 4.754, 12.665], [5.595, 8.516, 15.337], [7.536, 4.627, 13.11], [8.246, 1.367, 5.622], [3.534, 9.651, 12.144], [8.867, 2.793, 7.823], [10.067, 1.626, 10.163], [2.251, 5.004, 8.696], [7.91, 5.144, 8.146], [5.526, 2.062, 15.092], [3.472, 9.816, 8.177], [0.033, 9.547, 9.647], [1.795, 2.468, 18.548], [0.705, 1.458, 15.124], [1.427, 9.525, 23.8], [6.077, 7.964, 18.004], [1.092, 6.258, 17.057], [5.818, 4.498, 18.071], [1.881, 4.008, 11.125], [6.669, 6.026, 23.802], [3.177, 9.548, 20.162], [0.206, 2.848, 19.632], [1.741, 7.774, 21.983], [9.484, 9.529, 23.75], [9.481, 6.034, 23.757], [9.501, 1.127, 17.558], [0.63, 3.588, 16.869], [5.522, 0.777, 23.371], [4.272, 4.284, 21.79], [8.114, 6.03, 22.28], [3.098, 2.581, 20.031], [4.709, 8.082, 19.632], [4.271, 0.777, 21.785], [6.997, 4.279, 21.987], [1.698, 7.856, 15.696], [6.996, 0.778, 21.986], [0.895, 8.209, 19.34], [4.227, 6.037, 23.748], [8.204, 6.028, 20.189], [8.352, 4.12, 17.957], [5.526, 4.278, 23.374], [5.084, 0.658, 19.755], [6.996, 7.778, 21.989], [9.306, 4.278, 19.728], [1.745, 0.777, 21.983], [9.524, 0.778, 21.796], [9.483, 2.528, 23.751], [6.67, 9.528, 23.802], [1.742, 4.28, 21.977], [2.859, 9.526, 22.266], [4.228, 9.529, 23.74], [9.599, 0.919, 19.558], [2.31, 9.712, 18.243], [0.279, 0.776, 23.378], [9.523, 4.28, 21.798], [5.521, 7.778, 23.375], [8.697, 7.047, 17.921], [0.28, 4.277, 23.378], [5.444, 6.202, 19.732], [0.277, 7.775, 23.381], [6.557, 0.928, 18.206], [1.426, 6.023, 23.801], [8.813, 9.563, 19.953], [1.426, 2.53, 23.794], [6.356, 2.77, 16.262], [2.507, 1.18, 17.157], [9.794, 10.413, 16.073], [2.862, 6.028, 22.269], [8.112, 9.528, 22.279], [4.229, 2.529, 23.739], [4.451, 4.416, 19.589], [6.67, 2.528, 23.798], [5.937, 9.511, 20.304], [4.04, 2.599, 14.619], [8.114, 2.528, 22.277], [9.455, 7.665, 19.654], [2.861, 2.53, 22.264], [0.504, 0.102, 11.989], [8.254, 2.46, 20.084], [9.524, 7.775, 21.796], [2.988, 4.288, 17.941], [2.968, 0.686, 15.179], [6.1, 9.69, 16.868], [4.271, 7.776, 21.787], [6.575, 1.764, 13.865], [1.086, 0.551, 19.188], [6.742, 9.483, 13.143], [3.081, 7.722, 18.121], [9.232, 5.597, 16.397], [7.134, 5.943, 16.322], [7.588, 0.503, 13.067], [6.84, 6.237, 18.016], [6.8, 2.86, 18.082], [7.768, 0.802, 11.267], [0.263, 6.595, 12.958], [2.949, 9.371, 15.986], [6.41, 6.895, 13.43], [0.178, 5.744, 19.454], [5.615, 2.693, 19.654], [4.405, 10.053, 18.174], [2.241, 4.939, 16.36], [1.659, 3.941, 14.693], [3.046, 4.123, 12.941], [9.975, 8.157, 12.434], [2.915, 5.932, 20.152], [9.091, 2.518, 12.51], [1.74, 6.643, 18.949]]}, "structure_after_r2SCAN": {"cell_angstrom": [10.5, 10.5, 29.0], "elements": "O O O O Si Si O Si Si Si Si O O Si O O O O Si O O O Si O O O Si Si O Si Si Si Si O O O O Si O O O Si O Si O O O O Si O O O O O O Si Si O Si O O O O O Si O O O O Si O O Hf O O O O O O O O O O O O O O Hf O Hf O Hf O O Hf O O O O O Hf Hf O Hf O O O O O Hf O Hf Hf Hf O Hf O Hf O Hf O O O O O O Hf Hf Hf O Hf O O O Hf Hf Hf O O O O Hf Hf O O O O O Eu O Ti Ti Ti O Ti O O O O O Ti O Eu O O O Ti", "tags": "11100110101111110100100100100100010101110111101110000011010011101010010111211112112221122211221212112121222222211222121212121112221211212112111211111111111111111111111", "positions_angstrom": [[9.387, 3.746, 14.751], [9.171, 10.423, 13.872], [2.809, 6.349, 15.459], [1.158, 9.436, 7.275], [10.282, 9.322, 8.081], [6.271, 5.684, 12.574], [3.032, 0.306, 13.229], [3.871, 9.848, 6.589], [0.306, 3.11, 15.357], [7.702, 5.45, 6.54], [3.534, 0.358, 9.44], [2.086, 6.469, 12.735], [3.865, 6.829, 10.618], [8.924, 4.042, 13.175], [0.925, 9.134, 14.168], [9.951, 5.09, 12.503], [6.388, 6.367, 6.341], [4.862, 0.696, 15.687], [8.786, 3.986, 8.934], [4.925, 8.612, 6.419], [10.231, 4.548, 9.382], [4.45, 1.598, 8.91], [5.206, 7.167, 7.102], [7.749, 9.918, 16.201], [5.641, 7.363, 8.667], [8.546, 9.056, 5.501], [2.433, 7.162, 11.257], [4.771, 2.083, 7.397], [7.656, 3.997, 5.806], [1.215, 4.931, 9.93], [1.164, 9.407, 5.663], [3.706, 4.853, 7.997], [9.131, 0.048, 5.904], [4.86, 4.92, 9.159], [3.899, 6.18, 7.062], [8.026, 3.356, 10.221], [9.299, 10.493, 7.534], [8.684, 2.073, 10.962], [0.333, 9.28, 16.847], [2.271, 8.759, 11.476], [9.624, 7.906, 7.62], [10.362, 9.594, 13.055], [-0.072, 6.743, 14.721], [5.665, 8.393, 13.843], [4.192, 10.307, 10.826], [0.422, 7.996, 5.255], [2.011, 0.811, 9.845], [6.412, 6.144, 10.993], [5.246, 6.332, 9.885], [3.931, 3.467, 7.166], [6.352, 2.299, 7.265], [4.395, 0.877, 6.354], [0.125, 0.099, 5.198], [2.744, 9.601, 5.404], [4.333, 8.539, 12.917], [0.548, 0.401, 10.394], [9.46, 7.758, 5.985], [1.171, 6.534, 10.423], [7.792, 2.586, 6.612], [8.871, 6.288, 5.765], [4.907, 4.905, 12.732], [5.418, 8.603, 15.385], [7.487, 4.726, 13.13], [8.246, 1.367, 5.622], [3.469, 9.683, 12.161], [8.867, 2.793, 7.823], [10.013, 1.637, 10.162], [2.251, 5.004, 8.696], [7.91, 5.144, 8.146], [5.435, 2.156, 15.154], [3.472, 9.816, 8.177], [0.019, 9.562, 9.646], [1.502, 2.604, 18.52], [0.54, 1.532, 15.127], [1.076, 9.713, 23.742], [5.875, 8.161, 18.122], [0.846, 6.363, 17.071], [5.676, 4.601, 18.253], [1.816, 4.023, 11.104], [6.319, 6.215, 23.745], [2.864, 9.748, 20.109], [-0.094, 3.013, 19.601], [1.391, 7.963, 21.926], [9.134, 9.718, 23.693], [9.13, 6.222, 23.7], [9.202, 1.309, 17.521], [0.46, 3.651, 16.886], [5.171, 0.965, 23.314], [3.921, 4.472, 21.732], [7.763, 6.218, 22.223], [2.753, 2.801, 20.023], [4.388, 8.248, 19.609], [3.921, 0.965, 21.727], [6.646, 4.467, 21.93], [1.546, 7.966, 15.726], [6.646, 0.966, 21.929], [0.579, 8.427, 19.272], [3.877, 6.225, 23.69], [7.86, 6.207, 20.105], [8.176, 4.285, 17.909], [5.175, 4.467, 23.317], [4.783, 0.763, 19.762], [6.645, 7.967, 21.932], [9.054, 4.476, 19.677], [1.394, 0.965, 21.925], [9.173, 0.967, 21.739], [9.133, 2.716, 23.694], [6.32, 9.717, 23.745], [1.391, 4.469, 21.92], [2.509, 9.714, 22.209], [3.878, 9.718, 23.682], [9.3, 1.108, 19.513], [2.047, 9.898, 18.192], [-0.072, 0.965, 23.32], [9.172, 4.469, 21.74], [5.17, 7.966, 23.318], [8.457, 7.23, 17.884], [-0.071, 4.466, 23.321], [5.104, 6.372, 19.695], [-0.074, 7.964, 23.324], [6.329, 1.001, 18.279], [1.075, 6.212, 23.744], [8.529, 9.757, 19.887], [1.076, 2.719, 23.736], [6.168, 2.902, 16.362], [2.328, 1.329, 17.162], [9.544, 10.574, 16.077], [2.511, 6.216, 22.212], [7.761, 9.717, 22.221], [3.878, 2.717, 23.681], [4.158, 4.535, 19.591], [6.32, 2.716, 23.741], [5.605, 9.641, 20.369], [3.963, 2.664, 14.605], [7.763, 2.716, 22.22], [9.164, 7.868, 19.613], [2.51, 2.718, 22.207], [0.441, 0.146, 11.985], [7.923, 2.668, 19.994], [9.173, 7.964, 21.739], [2.796, 4.392, 17.926], [2.854, 0.809, 15.191], [5.898, 9.794, 16.914], [3.92, 7.965, 21.729], [6.569, 1.857, 13.992], [0.771, 0.724, 19.11], [6.604, 9.591, 13.218], [2.764, 7.9, 18.054], [8.814, 5.766, 16.276], [6.713, 6.119, 16.435], [7.509, 0.57, 13.111], [6.578, 6.394, 18.178], [6.606, 2.946, 18.216], [7.695, 0.841, 11.297], [0.181, 6.692, 12.958], [2.747, 9.525, 15.993], [6.408, 7.007, 13.489], [-0.123, 5.982, 19.532], [5.273, 2.774, 19.675], [4.165, 10.136, 18.173], [2.025, 5.059, 16.384], [1.525, 4.011, 14.733], [2.964, 4.167, 12.957], [9.828, 8.213, 12.367], [2.623, 6.126, 20.104], [9.033, 2.582, 12.493], [1.424, 6.832, 18.92]]}, "run_times": ["melt and quench of 2 cells with the learned potential PET-MAD, 64 runs (167 atoms): 2,162 to 5,588 s each on 4 vCPUs (AMD EPYC, Intel Xeon).", "r²SCAN relaxation in VASP, 128 runs (167 atoms): 905 to 18,581 s each on 16 vCPUs (AMD EPYC, Intel Xeon).", "HSE06 single point in VASP, 4 runs (167 atoms): 1,545 to 2,309 s each on 16 vCPUs (AMD EPYC)."]}